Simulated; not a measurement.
{"material": "amorphous Hf₅₉Nb₂₃Al₁₈ oxide", "family": "amorphous high-κ oxides", "design": {"base": "Hf", "second": "Nb", "second_percent": 23, "third": "Al", "third_percent": 18, "fourth": null, "fourth_percent": 0, "nitrogen": 0}, "nominal_atomic_percent": {"Al": 5.95, "Hf": 19.5, "Nb": 7.6, "O": 66.94}, "method": "One cell of this glass, which learned potentials quenched from the melt and DFT then relaxed. One cell's values scatter about the glass's. Springs kept the hot anions from pairing. So fast a quench leaves more disorder than a real glass has, and the composition may really crystallise or unmix. VASP then calculated the cells in r²SCAN+rVV10 at one k-point, without spin. A cell counts as relaxed if no force is over 0.15 eV/Å. A learned potential proposes how the ions follow a strain or a field, and directions in which it slides are pinned. That can leave one cell's modulus a fifth too high. The moduli are Voigt's averages, an upper bound. Neighbours are counted within 1.32 times the cation's usual distance to its three nearest anions, and their means are over the cations. The mean bond length averages each kind of bond's median. The formation energy is from the elements' crystals and molecules, whose runs had their own cutoff and k-meshes, with no correction. The electrons' responses are plain r²SCAN's. The spectrum is of independent electrons on a finer mesh, with the empty bands raised by HSE06's shift. Tauc's line is fitted where α is 30,000 to 200,000 per cm, and no gap is given where it ends well below the cells' lowest transitions. The index is at 633 nm, from ε∞ in a finite field, with that spectrum's dispersion.", "check_against_measurements": {"summary": "Against measurements on dense films and bulk glasses of oxides and oxynitrides, this method's mean error, and its root-mean-square error in a change, were: density 1% low and 5% (45 cases); Young's modulus 18% low and 21% (29 cases); index 1% high and 3% (34 cases); dielectric constant κ 3% low and 37% (76 cases); Tauc gap 13% low and 23% (31 cases, and 1 with no value). Over amorphous materials of all sorts, they were 1% high and 2% for 50 bond lengths, and 1% high and 13% for 53 coordination numbers. No formation energy or thermal conductivity was compared.", "properties": {"density": {"bar": "met", "least_change_taken_as_resolved": "12%"}, "Young's modulus": {"bar": "missed, with an error in a change of 21% (23% among films), against a bar of 11% and 64% for predicting no change", "least_change_taken_as_resolved": "26%"}, "refractive index": {"bar": "missed, with an error in a change of 4.1% among films, against a bar of 3.5% and 19% for predicting no change", "least_change_taken_as_resolved": "7%"}, "dielectric constant κ": {"bar": "missed, with an error in a change of 37% (45% among films), against a bar of 15% and 90% for predicting no change", "least_change_taken_as_resolved": "57%"}, "Tauc gap": {"bar": "missed, with an error in a change of 23%, against a bar of 9% and 39% for predicting no change", "least_change_taken_as_resolved": "26%"}, "mean bond length": {"bar": "missed, with an error in a change of 2.7% among films, against a bar of 2% and 22% for predicting no change", "least_change_taken_as_resolved": "4%"}, "mean coordination number": {"bar": "missed, with an error in a change of 13% (15% among films), against a bar of 10% and 69% for predicting no change", "least_change_taken_as_resolved": "17%"}}}, "atoms_in_the_cell": {"Al": 6, "Hf": 20, "Nb": 8, "O": 69}, "density_g_per_cm3": 7.442, "youngs_modulus_gpa": 131.291, "mean_coordination": 6.147, "mean_bond_length_angstrom": 2.05, "formation_energy_ev_per_atom": -3.414, "bulk_modulus_gpa": 130.881, "shear_modulus_gpa": 49.253, "failures": [], "structure_from_the_learned_potential": {"cubic_cell_side_angstrom": 10.786, "positions_angstrom": {"Al": [[8.2, 9.298, 2.334], [7.898, 7.461, 7.397], [2.624, 0.699, 8.001], [4.148, 2.001, 5.947], [5.265, 10.214, 9.23], [10.639, 10.286, 7.316]], "Hf": [[5.535, 4.656, 0.923], [6.924, 2.346, 4.751], [8.374, 9.567, 10.087], [5.114, 6.463, 6.995], [3.562, 1.518, 0.361], [0.023, 5.968, 8.94], [6.216, 3.689, 8.364], [2.905, 4.117, 8.368], [7.833, 6.481, 10.753], [1.973, 6.77, 6.475], [3.996, 6.996, 9.998], [5.026, 10.671, 3.41], [1.914, 4.29, 0.922], [7.111, 6.013, 3.683], [10.525, 1.2, 1.035], [9.528, 8.055, 4.736], [6.776, 1.107, 1.135], [4.008, 4.726, 4.375], [0.305, 2.912, 6.855], [9.309, 3.916, 2.504]], "Nb": [[8.9, 3.251, 10.014], [2.002, 2.269, 3.605], [6.682, 9.943, 6.08], [0.912, 8.931, 9.781], [0.734, 5.957, 3.425], [1.82, 9.363, 4.065], [9.995, 0.63, 4.642], [8.624, 4.794, 6.451]], "O": [[7.788, 7.833, 9.161], [9.389, 9.844, 3.564], [1.254, 6.065, 1.672], [0.644, 8.127, 3.32], [5.456, 6.179, 4.996], [10.573, 3.453, 0.884], [6.698, 10.686, 10.192], [1.202, 4.891, 7.373], [7.877, 7.881, 3.437], [3.754, 0.455, 9.41], [6.271, 8.104, 6.952], [4.73, 0.332, 1.379], [6.831, 5.536, 7.557], [8.784, 10.775, 1.032], [5.994, 10.569, 7.663], [3.187, 0.628, 6.411], [9.994, 1.686, 9.977], [8.484, 8.903, 6.332], [0.059, 9.751, 5.582], [1.802, 1.902, 1.464], [3.382, 9.44, 3.14], [10.069, 4.144, 5.583], [3.506, 1.254, 3.708], [8.156, 6.433, 5.479], [6.73, 10.2, 2.395], [6.302, 1.827, 2.966], [5.321, 2.617, 0.411], [1.825, 2.328, 8.024], [7.525, 2.335, 9.139], [4.497, 2.806, 7.662], [7.883, 4.089, 4.15], [10.102, 1.093, 6.765], [9.604, 5.904, 3.252], [2.738, 3.152, 5.204], [9.597, 1.848, 3.093], [3.702, 5.408, 0.688], [2.412, 8.181, 10.469], [1.711, 5.253, 9.809], [8.275, 8.27, 0.876], [4.661, 5.151, 8.886], [5.448, 4.994, 2.877], [9.263, 6.287, 7.599], [3.05, 3.763, 2.682], [2.919, 3.176, 10.227], [0.983, 0.301, 3.429], [3.489, 7.235, 7.951], [8.174, 2.708, 1.051], [10.457, 7.611, 10.237], [7.445, 3.269, 6.667], [3.549, 5.237, 6.458], [0.566, 4.002, 3.211], [7.69, 5.324, 1.746], [5.848, 6.585, 0.243], [0.892, 7.589, 8.04], [5.573, 0.844, 5.332], [9.394, 5.22, 10.259], [9.756, 9.752, 8.717], [0.589, 2.007, 5.003], [2.393, 6.016, 4.39], [7.026, 4.531, 10.104], [5.703, 9.232, 4.722], [1.381, 10.265, 8.238], [8.072, 0.629, 5.226], [2.462, 8.518, 5.583], [0.647, 10.335, 0.258], [9.681, 3.798, 8.131], [5.213, 3.284, 5.161], [4.983, 8.612, 9.685], [0.182, 6.799, 5.384]]}}, "structure_relaxed_by_dft": {"cubic_cell_side_angstrom": 10.757, "positions_angstrom": {"Al": [[8.185, 9.286, 2.316], [7.884, 7.427, 7.353], [2.621, 0.7, 7.966], [4.116, 1.992, 5.912], [5.245, 10.17, 9.205], [10.609, 10.26, 7.3]], "Hf": [[5.545, 4.63, 0.925], [6.895, 2.341, 4.74], [8.341, 9.532, 10.059], [5.105, 6.435, 7.005], [3.54, 1.509, 0.343], [0.029, 5.987, 8.929], [6.192, 3.643, 8.36], [2.896, 4.119, 8.345], [7.821, 6.461, 10.718], [1.967, 6.759, 6.457], [3.97, 6.956, 10.003], [5.017, 10.637, 3.391], [1.913, 4.281, 0.936], [7.086, 6.011, 3.683], [10.494, 1.197, 1.056], [9.506, 8.041, 4.717], [6.761, 1.115, 1.117], [4.001, 4.725, 4.363], [0.325, 2.92, 6.816], [9.278, 3.909, 2.499]], "Nb": [[8.897, 3.232, 9.975], [1.989, 2.26, 3.596], [6.661, 9.914, 6.061], [0.914, 8.926, 9.761], [0.73, 5.96, 3.418], [1.824, 9.354, 4.055], [9.956, 0.636, 4.633], [8.596, 4.759, 6.429]], "O": [[7.77, 7.802, 9.122], [9.37, 9.829, 3.544], [1.249, 6.069, 1.664], [0.631, 8.12, 3.326], [5.45, 6.158, 5.006], [10.532, 3.448, 0.875], [6.662, 10.639, 10.177], [1.187, 4.888, 7.359], [7.866, 7.871, 3.422], [3.748, 0.45, 9.37], [6.253, 8.076, 6.924], [4.71, 0.345, 1.374], [6.82, 5.491, 7.537], [8.759, 10.745, 1.025], [5.986, 10.534, 7.653], [3.147, 0.616, 6.361], [9.995, 1.678, 9.953], [8.481, 8.887, 6.33], [0.069, 9.741, 5.559], [1.792, 1.918, 1.471], [3.375, 9.397, 3.115], [10.053, 4.142, 5.544], [3.497, 1.246, 3.726], [8.131, 6.435, 5.483], [6.715, 10.185, 2.38], [6.281, 1.833, 2.947], [5.311, 2.603, 0.362], [1.826, 2.328, 8.006], [7.499, 2.294, 9.142], [4.477, 2.785, 7.63], [7.856, 4.095, 4.172], [10.078, 1.096, 6.745], [9.571, 5.894, 3.257], [2.702, 3.158, 5.209], [9.558, 1.856, 3.087], [3.702, 5.374, 0.703], [2.403, 8.163, 10.464], [1.727, 5.267, 9.784], [8.243, 8.241, 0.876], [4.663, 5.12, 8.878], [5.439, 4.997, 2.876], [9.242, 6.249, 7.583], [3.062, 3.747, 2.676], [2.903, 3.173, 10.205], [0.969, 0.315, 3.39], [3.444, 7.16, 7.964], [8.161, 2.71, 1.052], [10.414, 7.609, 10.222], [7.399, 3.236, 6.657], [3.542, 5.223, 6.439], [0.584, 3.994, 3.177], [7.675, 5.294, 1.746], [5.838, 6.551, 0.245], [0.872, 7.603, 8.01], [5.56, 0.83, 5.327], [9.385, 5.201, 10.227], [9.735, 9.736, 8.706], [0.581, 2.009, 4.981], [2.389, 6.013, 4.377], [7.028, 4.515, 10.071], [5.701, 9.194, 4.688], [1.38, 10.245, 8.221], [8.049, 0.631, 5.206], [2.467, 8.506, 5.572], [0.666, 10.331, 0.268], [9.635, 3.763, 8.084], [5.177, 3.262, 5.126], [4.967, 8.561, 9.625], [0.177, 6.776, 5.372]]}}, "run_times": ["melt and quench on the learned potential PET-MAD-S 1.6 (with VASP's single points, to correct its pressure), 6 runs (102 to 103 atoms): 7,420 to 8,593 s each on 4 vCPUs (AMD EPYC).", "r²SCAN+rVV10 relaxation in VASP, 6 runs (102 to 103 atoms): 278 to 763 s each on 16 vCPUs (AMD EPYC, Intel Xeon).", "r²SCAN response to a field in VASP, 4 runs (102 to 103 atoms): 1,855 to 2,307 s each on 16 vCPUs (AMD EPYC).", "r²SCAN+rVV10 force constants in VASP, 4 runs (102 to 103 atoms): 578 to 1,074 s each on 16 vCPUs (AMD EPYC, Intel Xeon).", "r²SCAN+rVV10 elastic constants in VASP, 6 runs (102 to 103 atoms): 913 to 1,462 s each on 16 vCPUs (AMD EPYC).", "HSE06 levels in VASP, 4 runs (102 to 103 atoms): 204 to 348 s each on 16 vCPUs (AMD EPYC).", "r²SCAN optical spectrum in VASP, 4 runs (102 to 103 atoms): 586 to 820 s each on 16 vCPUs (AMD EPYC)."]}